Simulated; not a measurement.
{"formula": "PdRhF6", "space_group": "P2_1/c", "property": "a calculation that gave no result", "of": {"calculation": "magnetocrystalline anisotropy", "settings": {"functional": "r2SCAN", "self-consistent": false}}, "method": {"name": "magnetocrystalline anisotropy, for the crystal as relaxed in r²SCAN", "program": "dft"}, "notes": ["The remaining notes are on the crystal's structure and ground state.", "r²SCAN can choose the wrong magnetic order, or give one to a crystal that really has none."], "caution": "The crystal's structure or ground state is in some doubt; see the notes after the results.", "structure": {"cell": {"a": 4.931, "b": 5.336, "c": 9.026, "beta": 122.28}, "sites": [["Pd", "2a", 0, 0, 0], ["Rh", "2d", 0.5, 0, 0.5], ["F", "4e", 0.0988, 0.1765, 0.4271], ["F", "4e", 0.2634, 0.6838, 0.4243], ["F", "4e", 0.4136, 0.0509, 0.2642]], "relaxed_in": "r²SCAN", "starting_structure": "a calculated one from the Alexandria database"}, "ground_state": {"method": "r²SCAN", "program": "dft", "energy_above_hull_meV_per_atom": 25, "magnetic_order": "antiferromagnetic"}, "notes_on_the_results": {"notes": ["The anisotropy is not settled, since second variation couldn't be solved, and self-consistent runs alone aren't made for an order of so low a symmetry. The finest k-mesh has 72 points, with a smearing of 0.05 eV.", "The remaining notes are on the crystal's structure and ground state.", "Another structure of this formula, one built by analogy with a form of NiRhF₆, in space group R-3, lies 10 meV per atom below the crystal.", "Without a U, the gap in r²SCAN of a compound with moments on an open d shell can be several times too narrow."]}, "run_times": {"this_calculation": ["r²SCAN single point with force-theorem magnetic anisotropy, stopped by an error (16 atoms, 72 k-points, spin-polarised): 45 s on 16 vCPUs (AMD EPYC).", "r²SCAN single point (16 atoms, 72 k-points, spin-polarised): 25 s on 16 vCPUs (AMD EPYC).", "pymatgen, Ewald sums of magnetic dipoles: 1 s on 4 vCPUs (AMD EPYC).", "Together these used 19 vCPU-minutes."]}}